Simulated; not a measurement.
{"formula": "SeBr2", "space_group": "Fd-3m", "property": "orbital make-up of the electronic states", "method": {"name": "r²SCAN+rVV10, with Löwdin's projections of the states", "program": "our DFT code", "known_error": "In our tests on 61 crystals, our DFT code and VASP agreed within 0.05 eV on a centre and 1 point on a share nine times in ten, but another choice of orbitals often changes a share by 10 to 60% of itself, and typically moves a centre by 0.1 eV, or by 0.3 for an early metal's d and 0.7 for a metal's p."}, "notes": ["Our DFT code projects the states on free atoms' orbitals, made orthogonal by Löwdin's method, and our own script averages over energy, so counts and shares are approximate.", "A shell's centre is the mean energy of the middle 80% of its filled states, over all its element's atoms, and its marks are the means around their 10% and 90% points. Its count includes its share of the bonds, so a formally empty shell has one too.", "Energies are from the Fermi level, and states are counted down to −17 eV. A shell may have gaps between its marks, so its centre is a mean and needn't be a level. Weight in a distant band can pull a mark far out, and the centre too.", "Densities of states are of both spins, and are converged to about 5%, except beside narrow peaks and in dips. Those at the Fermi level are averaged over about 0.1 eV, so beside a steep edge they take in its tail.", "The rest of the states lies in shells that aren't named, such as most elements' outer s, or in no orbital, as between the atoms.", "These states are calculated without spin–orbit coupling, which would split Br 4p and Se 4p."], "caution": "The crystal's structure or ground state is in some doubt; see the notes after the results.", "values": {"filled_shells": {"Se 4p": {"electrons_per_atom": 3.8, "centre_eV": -3.01, "lower_mark_eV": null, "upper_mark_eV": -0.2}, "Br 4p": {"electrons_per_atom": 5.1, "centre_eV": -2.48, "lower_mark_eV": -5.3, "upper_mark_eV": -1.4}}, "states_at_the_fermi_level_per_eV_per_atom": null, "mean_states_per_eV_per_atom_in_ranges_from_the_fermi_level": {"−1.5 to 0 eV": 0.45, "−0.3 to 0 eV": 1.15, "0 to 0.3 eV": 0.027, "0 to 1.5 eV": 0.094}, "shares_at_the_fermi_level_percent": {"Se 4p": 60, "Br 4p": 33, "the rest": 7}, "states_at_the_fermi_level_per_eV_per_atom_of_its_element": null}, "structure": {"origin_choice": 2, "cell": {"a": 11.889}, "sites": [["Se", "8a", 0.125, 0.125, 0.125], ["Br", "16c", 0, 0, 0]], "relaxed_in": "r²SCAN+rVV10", "starting_structure": "a calculated one from the Open Quantum Materials Database"}, "ground_state": {"method": "r²SCAN+rVV10", "program": "our DFT code", "energy_above_hull_meV_per_atom": 233, "magnetic_order": "none"}, "notes_on_the_results": {"notes": ["Part of Se 4p lies far down, among the s bands, which pull its lower mark down to −7.6 eV, so that isn't given as a value.", "No value is given for the states at the Fermi level, since the states vary too steeply with energy there for an average to describe them.", "Within 1.5 eV of the Fermi level the density of states, per eV and atom and averaged over about 0.1 eV, is highest (1.14) at −0.15 eV. It stays above half of that from −0.53 to +0.03 eV. Within 1.5 eV of the Fermi level it is lowest (0.009) at −1.20 eV.", "The remaining notes are on the crystal's structure and ground state.", "Another structure of this formula, one from the Materials Project in space group P4_2/mnm, whose strongest bonds, judged by their lengths, form chains, lies 75 meV per atom below the crystal.", "In our runs, under 1% of the halogen-rich crystals that began from a measured structure were metals without moments. So the real crystal may distort, split its valences or take moments, and have a gap, though HSE06 seldom opened one in such a metal's own structure."]}, "run_times": {"this_property": ["Our DFT code, r²SCAN+rVV10 single point with density of states (6 atoms, 5×5×5 k-mesh, 10×10×10 k-mesh for the density of states): 43 s on 4 vCPUs (Intel Xeon)."]}}